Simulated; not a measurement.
{"formula": "Cd4Be3Si3O12Se", "space_group": "P-43n", "property": "Bader charges", "method": {"name": "r²SCAN, with Bader's analysis of the density", "program": "our DFT code", "known_error": "In our tests on over 100 crystals, our DFT code's and VASP's mean charges of an element differed by 0.01 e in the median, and by about 0.3 e at most, in perchlorates, where our DFT code's match a calculation with all the electrons."}, "notes": ["A Bader charge is not an oxidation state: in a salt it's usually smaller, and in an alloy it also counts how the atoms share the space.", "Our own script averages the atoms' charges, and gives any maximum of the density on a bond between two like atoms of a non-metal or metalloid to those atoms.", "The remaining notes are on the crystal's structure and ground state.", "The gap in r²SCAN is typically 20 to 30% too narrow, by our tests."], "structure": {"cell": {"a": 8.516}, "sites": [["Cd", "8e", 0.1767, 0.1767, 0.1767], ["Be", "6c", 0.25, 0.5, 0], ["Si", "6d", 0.25, 0, 0.5], ["O", "24i", 0.0679, 0.3552, 0.645], ["Se", "2a", 0, 0, 0]], "relaxed_in": "r²SCAN", "starting_structure": "a calculated one from the Materials Project"}, "values": {"mean_charges_e": {"Cd": 1.23, "Be": 1.77, "Si": 3.32, "O": -1.62, "Se": -0.79}, "mean_basin_volumes_Å3": {"Cd": 17.8, "Be": 1.4, "Si": 2.8, "O": 15.8, "Se": 35.8}}, "ground_state": {"method": "r²SCAN", "program": "our DFT code", "energy_above_hull_meV_per_atom": 0, "magnetic_order": "none"}, "run_times": {"this_property": ["Our DFT code, r²SCAN single point with Bader charges (46 atoms, 54 k-points): 70 s on 4 vCPUs (AMD EPYC)."]}}